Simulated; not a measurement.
{"formula": "Ba3Al2As4", "space_group": "Pnma", "property": "surface energy and band edges", "of": {"face": "(1 0 1)", "termination": "2 Ba, with BaAs at 0.59 Å beneath it as cut"}, "method": {"name": "r²SCAN+rVV10 on a slab, with HSE06 for the band edges that are marked so", "program": "dft", "known_error": "In our tests on ten faces, ionisation energies were on average 0.4 eV off in HSE06 and 0.8 in r²SCAN, and up to 1.1 and 1.7 too low (MgO), and seven faces' affinities 0.3 and 0.4 eV off on average, and up to 0.9 and 1.2; the surface energy is untested."}, "notes": ["The band edges are the crystal's own, and leave out the face's states in the gap.", "The slab is bare and stoichiometric. A learned potential (PET-OMat) chose its cut and starting positions, from which r²SCAN+rVV10 relaxed it, with its middle held. A reconstruction may have been missed.", "The remaining notes are on the crystal's structure and ground state.", "The gap in r²SCAN+rVV10 is typically 20 to 30% too narrow, by our tests."], "values": {"surface_energy_J_per_m2": 0.65, "ionisation_energy_eV": 2.89, "electron_affinity_eV": 1.47, "ionisation_energy_hse06_eV": 3.01, "electron_affinity_hse06_eV": 1.26, "gap_at_face_eV": 1.3, "filled_surface_states_above_valence_top_eV": 0.13, "tensile_surface_stress_averaged_over_directions_N_per_m": 0.5, "outer_atoms_move_out_from_slab_middle_A": {"Ba": -0.41}}, "structure": {"cell": {"a": 7.441, "b": 11.796, "c": 11.88}, "sites": [["Ba", "4c", 0.0934, 0.25, 0.2384], ["Ba", "8d", 0.0807, 0.076, 0.8622], ["Al", "8d", 0.0593, 0.1256, 0.5374], ["As", "4c", 0.3148, 0.25, 0.4721], ["As", "4c", 0.4075, 0.25, 0.8258], ["As", "8d", 0.158, 0.559, 0.6136]], "relaxed_in": "r²SCAN+rVV10", "starting_structure": "a calculated one from the Materials Project", "slab": {"atoms": 108, "thickness_A": 18.9, "surface_cell": {"a": 11.8, "b": 14.02, "gamma": 90.0}}}, "ground_state": {"method": "r²SCAN+rVV10", "program": "dft", "energy_above_hull_meV_per_atom": 0, "magnetic_order": "none"}, "notes_on_the_results": {"notes": ["The cut breaks 13.3 Ba–As (3.21 to 3.57 Å) bonds per nm², besides 2.4 Ba–As (4.13 Å) contacts, for the two new faces together.", "The remaining notes are on the crystal's structure and ground state.", "An estimate puts this formula's other structure higher. It rests on a stored DFT result in the DFT code's r²SCAN, shifted by a fit to the scale of the DFT code's r²SCAN+rVV10. Only the shift depends on a structure that a learned potential relaxed."]}, "run_times": {"this_property": ["The learned potential PET-OMat, first guess at the structure, which DFT may not use (36 atoms): 15 s on 4 vCPUs (AMD EPYC).", "The learned potential PET-OMat, screening and relaxations of candidate slabs, 4 runs: from 49 s (at most 128 atoms, 1 face) to 7.2 min (at most 128 atoms, 12 faces) on 16 vCPUs, summing to 12 min.", "r²SCAN+rVV10 relaxation in a fixed cell, 10 runs (cell with vacuum): from 29 s (36 atoms, 6 k-points, 5 steps) to 1.8 min (108 atoms, 4 k-points, 5 steps) on 16 vCPUs, summing to 9.5 min.", "r²SCAN+rVV10 single point, 17 runs: from 12 s (36 atoms, 18 k-points) to 1.7 min (108 atoms, 6 k-points, cell with vacuum) on 16 vCPUs, summing to 10 min.", "r²SCAN+rVV10 single point (36 atoms, 4 k-points, cell with vacuum): 38 s on 4 vCPUs (AMD EPYC).", "r²SCAN+rVV10 single point with band energies, 7 runs: from 11 s (36 atoms, 12 k-points, bands at 1 k-point) to 4.4 min (108 atoms, 6 k-points, bands at 14 k-points, cell with vacuum) on 16 vCPUs (AMD EPYC), summing to 15 min.", "HSE06 single point (36 atoms, 4 k-points): 21 s on 32 vCPUs (AMD EPYC).", "HSE06 single point, 5 runs (cell with vacuum): from 70 s (36 atoms, 4 k-points) to 2.6 min (72 atoms, 2 k-points) on 16 vCPUs (AMD EPYC), summing to 9.4 min.", "Together these used 15 vCPU-hours.", "These runs were for 5 cuts of its faces together."]}}